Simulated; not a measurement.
{"formula": "YMoN3", "space_group": "P2_1/m", "property": "relaxed structure and formation energy", "method": {"name": "r²SCAN", "program": "dft", "known_error": "On compounds other than oxides and halides in our tests, it missed measured formation enthalpies by 0.06 eV per atom and volumes by 1.6% on average. Its competing phases and elements may have used any of our builds. Put on one zero, their energies agreed within 0.13 meV per atom in nine of ten, but about one magnetic run in fifty ended in another state."}, "notes": ["The hull is built from a list of measured and predicted phases of these elements, in the same method. Most of those were relaxed by a learned potential and then loosely by DFT, which in a few left the potential's cell as it was.", "In our tests the cohesive energies of 22 transition metals missed by 0.4 eV per atom on average, and a compound carries its elements' errors in proportion.", "A label such as N1 counts that element's sites, in the structure's order.", "The formation energy is relative to hcp Y (ferromagnetic in r²SCAN, unlike the real metal; the moments lower that metal by about 40 meV per Y atom), bcc Mo and N₂ molecules.", "The gap in r²SCAN is typically 20 to 30% too narrow, by our tests."], "values": {"formation_energy_eV_per_atom": -1.064, "energy_above_hull_meV_per_atom": 51, "cohesive_energy_eV_per_atom": 5.89, "band_gap_eV": 1.18, "gap_is_direct": false, "least_direct_gap_eV": 1.23, "density_g_per_cm3": 4.85, "volume_Å3_per_atom": 15.52, "magnetic_order": "none", "dimensions_of_bonding": 3, "is_polar": false, "nearest_neighbours_Å": {"Mo–N": 1.82, "Y–N": 2.35}, "neighbours": {"Y": "6 N (3 at 2.35, 2 at 2.40 and 1 at 2.43 Å), 1 Mo at 3.15 Å and 6 Y (2 at 3.63, 2 at 3.68 and 2 at 3.74 Å) [distorted YN₆ trigonal prism; 4 more Mo at 3.70 to 3.79 Å]", "Mo": "5 N at 1.82 to 2.16 Å, 1 Y at 3.15 Å and 2 Mo at 3.30 Å [distorted MoN₅ square pyramid]", "N1": "1 Mo at 1.84 Å and 3 Y at 2.35 Å", "N2": "1 Mo at 1.82 Å and 3 Y (2 at 2.40 and 1 at 2.43 Å)", "N3": "3 Mo (2 at 1.97 and 1 at 2.16 Å)"}, "lowest_mixture_of_other_formulas": [{"formula": "YMoN2", "space_group": "Pnma", "share_of_atoms": 0.8, "formation_energy_eV_per_atom": -1.312, "structure_is_from": "Alexandria"}, {"formula": "N2", "space_group": "Pa-3", "share_of_atoms": 0.2, "formation_energy_eV_per_atom": -0.016, "structure_is_from": "the Materials Project"}], "energy_above_that_mixture_meV_per_atom": -11}, "structure": {"cell": {"a": 5.703, "b": 3.632, "c": 7.932, "beta": 109.13}, "sites": [["Y", "2e", 0.1997, 0.25, 0.3981], ["Mo", "2e", 0.3888, 0.25, 0.8177], ["N", "2e", 0.0751, 0.25, 0.652], ["N", "2e", 0.5641, 0.25, 0.6635], ["N", "2e", 0.6295, 0.25, 0.0923]], "relaxed_in": "r²SCAN", "before_relaxation": {"source": "a calculated one from the Alexandria database", "space_group": "P2_1/m", "cell": {"a": 5.765, "b": 3.648, "c": 8.039, "beta": 108.72}, "sites": [["Y", "2e", 0.2036, 0.25, 0.4024], ["Mo", "2e", 0.3901, 0.25, 0.8168], ["N", "2e", 0.0759, 0.25, 0.6536], ["N", "2e", 0.5647, 0.25, 0.661], ["N", "2e", 0.6219, 0.25, 0.0913]]}}, "notes_on_the_results": {"notes": ["DFT reaches this structure both by itself and after a learned potential has taken the relaxation's first steps. No distortion of lower symmetry was looked for, except any that an order of spins or orbitals brings, so the crystal may be unstable against one.", "Through its 6 N, Y shares edges with 6 Y and 1 Mo, and corners with 4 Mo. Through its 5 N, Mo shares edges with 1 Y and 2 Mo, and corners with 4 Y and 2 Mo (Mo–N–Mo 135°).", "The crystal lies 51 meV per atom above another structure of this formula, one from the Materials Project in space group C2/c. That structure has a formation energy of −1.115 eV per atom and 15.0 Å³ per atom, and is listed with 20 atoms in its primitive cell. On its own mesh of k-points, that structure's gap is 2.3 eV in r²SCAN.", "No moments survive from a start with parallel spins.", "The band gap is indirect, from a point near k = (0.46, 0.22, 0.03) to Γ. The least direct gap lies at Γ. Here k is in the reciprocal axes of the conventional cell."]}, "run_times": {"relaxation_and_ground_state": ["The learned potential PET-MAD, first guess at the structure, which DFT may not use (10 atoms): 12 s on 4 vCPUs (AMD EPYC).", "r²SCAN single point, 3 runs (10 atoms): from 13 s (60 k-points, spin-polarised) to 13 s (240 k-points) on 4 vCPUs (AMD EPYC), summing to 39 s.", "r²SCAN relaxation, 3 runs (10 atoms): from 8 s (60 k-points, 2 steps) to 20 s (60 k-points, 11 steps) on 4 vCPUs (AMD EPYC), summing to 39 s.", "r²SCAN single point with band energies (10 atoms, 60 k-points, bands at 135 k-points): 7 s on 16 vCPUs (AMD EPYC).", "r²SCAN single point with band energies, 2 runs (10 atoms, 60 k-points): 8 s (bands at 20 k-points) and 8 s (bands at 15 k-points) on 4 vCPUs (AMD EPYC).", "Together these used 8.9 vCPU-minutes."]}}